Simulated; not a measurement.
{"formula": "La2Ti2O7", "space_group": "P2_1", "property": "surface energy and band edges", "of": {"face": "(0 0 1)", "termination": "O, with O at 0.11 Å, La at 0.27 Å, O at 0.41 Å, O at 0.54 Å and La at 0.64 Å beneath it as cut"}, "method": {"name": "r²SCAN on a slab, with HSE06 for the band edges that are marked so", "program": "dft", "known_error": "In our tests on ten faces, ionisation energies were on average 0.4 eV off in HSE06 and 0.8 in r²SCAN, and up to 1.1 and 1.7 too low (MgO), and seven faces' affinities 0.3 and 0.4 eV off on average, and up to 0.9 and 1.2; the surface energy is untested."}, "notes": ["The slab is bare and stoichiometric. A learned potential (PET-OMat) chose its cut and starting positions, from which r²SCAN relaxed it, with its middle held. A reconstruction may have been missed.", "The remaining notes are on the crystal's structure and ground state.", "In a wide-gap oxide of Ti, V, Nb, Ta, Mo or W, the gap in r²SCAN is typically 0 to 15% below the measured edge of absorption, by our tests."], "values": {"surface_energy_J_per_m2": 0.68, "ionisation_energy_eV": 6.76, "electron_affinity_eV": 3.44, "ionisation_energy_hse06_eV": 7.53, "electron_affinity_hse06_eV": 3.05, "gap_at_face_eV": 3.31, "tensile_surface_stress_averaged_over_directions_N_per_m": 0.2, "outer_atoms_move_out_from_slab_middle_A": {"O": -0.13}}, "structure": {"cell": {"a": 7.784, "b": 5.564, "c": 13.078, "beta": 98.57}, "sites": [["La", "2a", 0.1474, 0, 0.0819], ["La", "2a", 0.2267, 0.5906, 0.4026], ["La", "2a", 0.2792, 0.0963, 0.6148], ["La", "2a", 0.3505, 0.5429, 0.8894], ["Ti", "2a", 0.0318, 0.5845, 0.6193], ["Ti", "2a", 0.0775, 0.0533, 0.8225], ["Ti", "2a", 0.4168, 0.5491, 0.1741], ["Ti", "2a", 0.4726, 0.0858, 0.379], ["O", "2a", 0.0334, 0.3308, 0.5178], ["O", "2a", 0.0297, 0.8959, 0.686], ["O", "2a", 0.0864, 0.7929, 0.9076], ["O", "2a", 0.1033, 0.3861, 0.7266], ["O", "2a", 0.1216, 0.2734, 0.9303], ["O", "2a", 0.1741, 0.6319, 0.1952], ["O", "2a", 0.2233, 0.0508, 0.3924], ["O", "2a", 0.2733, 0.6612, 0.5932], ["O", "2a", 0.3274, 0.0217, 0.8084], ["O", "2a", 0.3834, 0.2782, 0.1028], ["O", "2a", 0.4033, 0.7633, 0.0611], ["O", "2a", 0.4381, 0.4001, 0.3154], ["O", "2a", 0.476, 0.3302, 0.5197], ["O", "2a", 0.4897, 0.8919, 0.2704]], "relaxed_in": "r²SCAN", "starting_structure": "a measured one from the Crystallography Open Database", "slab": {"atoms": 88, "thickness_A": 25.9, "surface_cell": {"a": 5.56, "b": 7.78, "gamma": 90.0}}}, "ground_state": {"method": "r²SCAN", "program": "dft", "energy_above_hull_meV_per_atom": 0, "magnetic_order": "none"}, "notes_on_the_results": {"notes": ["The cut breaks 13.9 La–O (2.48 to 2.54 Å) bonds per nm², besides 2.3 La–O (3.13 Å) contacts, for the two new faces together."]}, "run_times": {"this_property": ["The learned potential PET-OMat, first guess at the structure, which DFT may not use (44 atoms): 16 s on 4 vCPUs (Intel Xeon).", "The learned potential PET-OMat, screening and relaxations of candidate slabs, 4 runs: from 2.0 min (at most 128 atoms, 1 face) to 7.7 min (at most 200 atoms, 8 faces) on 16 vCPUs, summing to 18 min.", "r²SCAN relaxation in a fixed cell, 6 runs (cell with vacuum): from 27 s (44 atoms, 9 k-points, 6 steps) to 3.5 min (132 atoms, 6 k-points, 9 steps) on 16 vCPUs (AMD EPYC), summing to 11 min.", "r²SCAN single point, 11 runs: from 18 s (88 atoms, 3 k-points, cell with vacuum) to 3.2 min (132 atoms, 8 k-points, cell with vacuum) on 16 vCPUs, summing to 10 min.", "r²SCAN single point (44 atoms, 6 k-points, cell with vacuum): 31 s on 4 vCPUs (AMD EPYC).", "r²SCAN single point with band energies, 4 runs: from 14 s (44 atoms, 18 k-points, bands at 1 k-point) to 4.5 min (132 atoms, 8 k-points, bands at 18 k-points, cell with vacuum) on 16 vCPUs (AMD EPYC), summing to 11 min.", "r²SCAN single point with band energies (44 atoms, 12 k-points, bands at 1 k-point): 34 s on 4 vCPUs (AMD EPYC).", "HSE06 single point with band energies (44 atoms, 12 k-points, bands at 1 k-point): 84 s on 16 vCPUs (AMD EPYC).", "HSE06 single point, 2 runs (cell with vacuum): 11 min (44 atoms, 6 k-points) and 49 min (88 atoms, 3 k-points) on 16 vCPUs (AMD EPYC).", "HSE06 single point (88 atoms, 3 k-points, cell with vacuum): 33 min on 32 vCPUs (AMD EPYC).", "Together these used 47 vCPU-hours.", "These runs were for 3 cuts of its faces together."]}}